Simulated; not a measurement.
{"film": "amorphous In–Zn oxide (In:Zn = 1:5)", "defect": "a doubly ionised oxygen vacancy", "series": "Oxygen vacancies in whole cells of amorphous In–Ga–Zn oxides, from film to film", "method": "Plane-wave PAW DFT in our DFT code, at the one k-point (¼, ¼, ¼) and at the film's own fixed lattice. r²SCAN found the structures, with the middle of a smooth cutoff at 330 eV in the searches and then at 540 eV. HSE06, DD-PBE0 and HISS are single points at those structures, at 510 eV. DD-PBE0 has 1/ε∞ = 0.253 of exact exchange, by the film's calculated ε∞, and HISS is a double range-separated hybrid. An even number of electrons was relaxed without spin, and then tested for a lower magnetic state in r²SCAN, but not in the hybrids. \"HSE06, relaxed\" has each structure converged again in HSE06. The search alone was at the k-point (½, ½, ½). A site is named by the metals about its O in the perfect film. A vacancy's site is the O's place that is left over when all O are matched to those by the least movement. The vacancy was relaxed at every O, and again with each near O halfway into it. Further starts came from a learned potential, which relaxed nine hard shakes at every O, and annealed the 16 lowest sites for 16 ps at up to 900 K. The neutral vacancy was relaxed at every O and about the lowest ionised forms, with metals drawn together, but had no anneal of its own, which may raise the level. A neutral form counts only if it keeps its electrons, though one that gives them to the conduction band may lie lower. A minimum or a hop wasn't kept if its atoms that move over 0.5 Å (16 or more, for a neutral form) form a chain across the cell, and so join their own images. A glass can relax for good when it's disturbed. So at low or limiting minima the defect was undone and the film relaxed, and any gain of over 0.05 eV was added back there, and at each minimum that is nearer to that film than to the first. That test can miss a gain, so a low site may still owe some of its depth to one. It can also find a gain that a form hadn't taken, which puts that form too high. A vacancy's O was put back in its own place and in other holes, 24 of them for the lowest sites. A minimum's chain across the cell was counted from the first film. But once the search had ended, up to two refused minima of charge +2 were tested further, if they lay over 0.05 eV under the lowest and had no chain as counted from a film that had relaxed for good. Each was kept if it stayed that low after more tests for a gain, and also after allowing for its change against plain vacancies in a cell four times as large. A gain that those tests found was also added back at any kept minimum that is nearer to its film than to every earlier one. The table's energies are r²SCAN single points at 540 eV on the search's structures. An O's lowest minimum may also be one that the search for hops came upon, and the low sites were searched hardest. The cell's lowest were relaxed again at 540 eV. A linear fit of ours, of the hybrids' energies to interatomic distances, then picked any further minima of charge +2 that a hybrid might put under the lowest, and up to three of those were converged too. One was passed over if it lay in another relaxed film, or if its own or a neighbour's undoing showed a gain in r²SCAN, or by that fit one of over half its depth in a hybrid. No value is the fit's. A formation energy has the Fermi level at the same method's conduction edge, with the atoms at rest, counts O from ½O₂ and H from ½H₂, and has Kumagai and Oba's correction for a charge's images, as the mean over the cell's converged structures at that charge. The level is the Fermi level at which the lowest forms that were found at the two charges tie, wherever they lie in the cell. It's counted from that edge, so one in the gap is negative. Lengths, charges and harmonic wavenumbers are r²SCAN's. In, Ga and Zn count as bonded to O within 2.65, 2.35 and 2.5 Å, and to H within 2.45, 2.2 and 2.25. A bond to O is broken or made if it passes that by 0.15 Å on both sides.", "film's_making": "The film is modelled by 6 cubic, periodic and stoichiometric cells of 150 atoms, with no surface and no hydrogen of their own. A learned potential cooled each from a melt, at 30 K/ps from 1,900 to 700 K, at no pressure. Most compositions were cooled more slowly, but those like this one then tend to crystallise. 2 more of this film's cells were dropped for beginning to crystallise. r²SCAN relaxed the cells to zero pressure, though a cube keeps a shear stress of about 1 GPa, and aged them: it put a vacancy (neutral, and +2) or a proton at each O, or a hydride beside each metal atom, relaxed, undid that and relaxed again, and kept any form that was over 0.04 eV lower with no O–O or metal–metal bond. A wider search can still find lower ones. A sputtered or ALD film isn't made so, and its structure may differ.", "known_errors": "In six cells of different compositions, r²SCAN's search for the ionised vacancy went on with more starts at every O, about 65% more hops and a longer anneal at 1,000 K, which lowered the lowest site in two, by 0.05 and 0.15 eV (2 and 10% of the long-range barrier). None of those cells was of lowered density. A minimum that is nearer to several relaxed films than to the first takes the greatest of their gains, which may be too much. At the search's own sites every method takes r²SCAN's gain, which the lowest has in about a third of the cells. Some of a site's depth in a hybrid may be a gain of the film's that r²SCAN lacks. The remaining tests were of defects at single sites in such films. Forms in five compositions were relaxed again in cells eight times as large, in r²SCAN at the lower cutoff and with no new search. Some bare vacancies then gave their electrons to the band, and fell by 0.4 to 1.5 eV (30% of r²SCAN's gap or more), so the small cell can hold forms that a film wouldn't. They were all three neutral ones whose filled level lay within 0.3 eV of the conduction edge, three of 13 from there to 0.7, and seven of nine at +1 within 0.6, but none of 13 deeper forms. With electrons kept at the defect, 39 levels moved by 0.05 eV (root mean square; 4% of that gap), and 81 formation energies by 0.06, but 20 others, in which more than five atoms move over 0.5 Å, by 0.18 (15%). At the same structures, 16 r²SCAN levels differed in VASP by 0.04 eV, and 40 formation energies by 0.07 (root mean squares; 3 and 5% of the gap). From each method's conduction edge, 29 levels lay on average 0.57 eV higher in r²SCAN than in the RPA with G₀W₀'s edge, and 0.40 higher in HSE06 (19 and 14% of G₀W₀'s gap). DD-PBE0's and HISS's differed from the RPA's by 2 and 5% of it (root mean squares), though their gaps are 17% wider.", "lab_check": "We found no measured thermodynamic level or formation energy of this defect in an amorphous film, so those and their trends with composition are unchecked. In crystalline ZnO, each method makes the vacancy deep, with no stable +1 charge, as is observed. Its filled level's depth there was 32% (1.0 eV) less than its absorption peak's energy in HSE06, which misses our bar of 0.8 eV, and 9 to 11% less in DD-PBE0 and HISS. With no bar set, 53 neutral vacancies' filled levels in amorphous InGaZnO₄ were compared with the mean optical depths of states in two sorts of transistor, which were put down to vacancies only by comparison with DFT. On average HSE06's were 17 and 31% too shallow, DD-PBE0's 36 and 13% too deep, and HISS's within 15%. HSE06's gap of amorphous InGaZnO₄ is 21% under measured ones, and DD-PBE0's and HISS's are 8 to 9% over.", "cell": {"name": "cell 1", "atoms": "In12 Zn60 O78", "side_Å": 12.31, "film's_density_g/cm³": 5.92, "defects_per_cm³": "5e+20"}, "table_in_r²SCAN": {"columns": "the O that was taken out and its metals; after a plain relaxation, the O whose place is vacant, the furthest move of an atom in Å and the energy; and the energy of the lowest minimum that was found with the first O's place vacant. Energies are in eV, over the table's lowest.", "rows": ["72 InZn3 72 0.4 1.78 0.85", "73 Zn4 73 0.9 1.75 1.64", "74 InZn3 74 0.6 1.10 0.61", "75 InZn3 75 0.7 0.99 0.84", "76 InZn3 76 1.2 1.05 1.05", "77 In2Zn3 77 0.9 0.76 0.00", "78 InZn3 78 1.1 1.46 1.46", "79 InZn3 79 0.8 2.15 2.13", "80 In2Zn3 80 0.8 0.77 0.37", "81 InZn3 81 1.0 1.69 1.50", "82 InZn3 82 0.8 1.62 0.83", "83 Zn4 83 1.2 1.86 1.76", "84 InZn3 84 0.8 1.64 1.64", "85 InZn3 85 1.1 1.62 1.62", "86 In2Zn2 86 1.2 1.39 1.39", "87 InZn2 87 0.7 1.99 1.99", "88 In3Zn 88 1.6 0.81 0.79", "89 InZn3 89 0.8 1.99 1.87", "90 Zn4 78 3.1 1.46 3.53", "91 InZn3 91 1.2 1.38 1.38", "92 Zn4 92 1.4 0.20 0.19", "93 Zn5 93 0.8 1.44 1.44", "94 InZn2 94 0.5 1.62 1.51", "95 Zn4 95 1.4 0.78 0.41", "96 InZn3 96 1.4 1.88 1.88", "97 In2Zn2 97 0.4 2.28 2.28", "98 Zn4 98 0.5 2.06 1.49", "99 InZn3 121 2.6 1.14 none", "100 Zn4 100 0.6 1.88 1.88", "101 In2Zn2 101 0.7 2.16 1.99", "102 InZn3 77 2.1 0.76 0.96", "103 Zn4 103 0.7 2.38 1.88", "104 InZn3 104 0.9 1.86 1.81", "105 InZn3 105 1.4 1.99 1.99", "106 Zn4 106 0.7 2.15 1.51", "107 Zn4 107 0.6 1.40 1.32", "108 Zn4 108 0.9 1.22 1.03", "109 Zn4 109 1.2 1.87 1.87", "110 InZn3 110 1.2 1.26 0.95", "111 Zn4 111 1.5 1.02 1.02", "112 In2Zn2 112 0.7 0.86 0.51", "113 Zn4 113 1.1 1.95 1.06", "114 Zn4 114 0.5 1.35 1.13", "115 In2Zn2 115 1.4 0.95 0.69", "117 Zn3 117 0.5 1.13 0.95", "118 InZn3 118 0.7 0.68 0.49", "119 Zn4 119 1.1 1.57 1.52", "120 In2Zn2 120 0.4 1.56 1.28", "121 InZn3 121 0.7 0.64 0.14", "122 Zn4 122 0.6 0.96 0.52", "123 InZn2 123 0.9 1.11 0.69", "124 InZn3 124 1.0 1.85 1.29", "125 Zn4 125 0.6 1.56 1.56", "126 InZn3 108 2.0 1.34 3.00", "127 InZn3 127 1.5 0.64 0.64", "128 Zn4 128 1.2 1.52 1.52", "129 Zn4 129 1.1 1.44 1.44", "130 Zn4 130 1.4 1.47 1.21", "131 InZn3 131 0.9 2.11 1.83", "132 In2Zn2 132 0.8 1.80 1.73", "133 InZn3 133 0.8 1.08 1.08", "134 Zn4 134 0.7 2.30 2.24", "135 InZn3 135 0.8 2.04 1.73", "136 InZn3 136 0.6 1.31 1.24", "137 InZn2 137 0.6 0.86 0.86", "138 InZn3 138 1.1 1.46 1.31", "139 In2Zn2 144 2.7 1.35 none", "140 InZn3 140 0.7 1.16 0.79", "141 In3 141 1.5 2.07 2.07", "142 InZn3 142 0.7 2.40 1.89", "143 InZn3 143 0.5 0.96 0.86", "144 Zn5 144 0.9 1.35 1.35", "145 Zn4 145 1.4 1.37 1.24", "146 Zn4 146 0.8 0.96 0.70", "147 Zn5 147 0.9 2.09 2.09", "148 Zn4 148 0.6 0.99 0.58", "149 InZn3 149 1.3 0.72 0.58"], "after_a_plain_relaxation": {"mean_eV": 1.45, "standard_deviation_eV": 0.49, "mean_by_metals_eV": {"InZn2": "1.40 at 4 sites", "InZn3": "1.43 at 32 sites", "Zn4": "1.50 at 25 sites", "In2Zn2": "1.54 at 8 sites", "Zn5": "1.63 at 3 sites"}}}, "O_whose_plain_relaxation_failed_or_spanned_the_cell": {"In2Zn2": 1}, "cell's_gap_eV": {"r²SCAN": 0.92, "HSE06": 2.04, "DD-PBE0": 2.76, "HISS": 2.92, "HSE06, relaxed": 2.07}, "lowest_at_charge_+2": [{"site": "O 77 (In2Zn3)", "its_metals_in_the_perfect_film_(and_how_many_O_each_has)": "Zn at 1.99 Å (4 O), Zn at 2.01 Å (4 O), Zn at 2.08 Å (4 O), In at 2.18 Å (5 O), In at 2.60 Å (5 O)", "film's_change": {"furthest_move": "O by 2.14 Å", "move_over_0.5_Å": "12 O, 5 Zn and 1 In", "bonds_broken": "1 In–O and 9 Zn–O", "bonds_made": "3 In–O and 9 Zn–O"}, "atoms_within_3.5_Å_xyz": "O 1.54 0.30 -0.71; Zn -0.14 -0.16 -1.90; Zn 0.40 1.90 -0.02; O -1.21 1.29 -0.95; In -1.05 -1.98 0.68; Zn 2.13 -0.65 0.82; O -0.07 -2.11 -1.13; O -1.62 -0.07 2.09; O 0.81 -1.79 1.78; In -2.77 0.70 0.40; O -2.85 -1.33 -0.20; O -0.37 2.92 1.55; Zn -0.88 1.69 2.91", "formation_energy_eV": {"r²SCAN": 1.65, "HSE06": 1.82, "DD-PBE0": 2.46, "HISS": 2.64, "HSE06, relaxed": 1.86}, "notes": ["Here or in a minimum beside it the film itself has relaxed for good, for which 0.20 eV, from the search, was added to every method's energy."]}, {"site": "O 121 (InZn3)", "its_metals_in_the_perfect_film_(and_how_many_O_each_has)": "Zn at 1.99 Å (4 O), Zn at 2.01 Å (4 O), Zn at 2.12 Å (4 O), In at 2.16 Å (5 O)", "film's_change": {"furthest_move": "Zn by 1.39 Å", "move_over_0.5_Å": "3 Zn and 4 O", "bonds_broken": "1 In–O and 5 Zn–O", "bonds_made": "2 In–O and 3 Zn–O"}, "atoms_within_3.5_Å_xyz": "Zn 1.49 -0.52 -1.50; O 1.52 0.12 1.56; Zn -2.08 -1.02 0.36; In 0.97 2.00 0.90; O -0.73 -1.92 1.48; O -1.15 1.79 1.37; O -2.32 0.46 -0.97; Zn 0.85 -2.52 0.52; Zn 0.20 -0.69 2.74; O 2.34 -1.71 -0.38; O 0.20 -1.38 -2.60; Zn -1.94 2.28 -0.30; Zn -1.75 -0.83 -2.44; O 0.07 3.01 -0.88; O 1.92 1.09 -2.37; O -2.27 -2.38 -1.09; In -0.01 2.12 -2.76; Zn 3.20 -0.72 1.17", "formation_energy_eV": {"r²SCAN": 1.8, "HSE06": 1.94, "DD-PBE0": 2.58, "HISS": 2.76, "HSE06, relaxed": 1.98}}], "lowest_at_charge_0,_from_198_starts": [{"site": "O 143 (InZn3)", "trapped_electrons": {"of_the_highest_filled_level": "In with 4 O has 23% (and gains 0.74 e), Zn with 3 O has 15% (and gains 0.30 e)", "closest_of_those_metals": "In–Zn at 2.71 Å, against 3.41 in the perfect film"}, "film's_change": {"furthest_move": "Zn by 1.17 Å", "move_over_0.5_Å": "1 Zn", "bonds_broken": "1 In–O", "bonds_made": "1 Zn–O"}, "atoms_within_3.5_Å_xyz": "Zn 0.57 1.03 1.18; In -1.60 -0.45 0.54; O 1.72 1.67 -0.33; Zn 0.26 1.88 -1.60; O -1.03 -2.19 -0.73; Zn 0.42 -2.77 0.45; O -0.50 0.48 -2.77; O 1.98 0.12 2.25; Zn -0.65 -1.50 -2.53; O -2.97 0.55 -1.05; O -1.09 2.95 -0.73; O -0.15 -2.24 2.40; O -0.25 2.54 2.18; Zn 3.02 -1.04 1.15; O 2.28 -2.52 0.08; O 2.36 -0.29 -2.49", "formation_energy_eV": {"r²SCAN": 2.46, "HSE06": 2.16, "DD-PBE0": 2.18, "HISS": 2.49, "HSE06, relaxed": 2.16}}, {"site": "O 143 (InZn3)", "trapped_electrons": {"of_the_highest_filled_level": "In with 4 O has 23% (and gains 0.74 e), Zn with 3 O has 15% (and gains 0.30 e)", "closest_of_those_metals": "In–Zn at 2.73 Å, against 3.41 in the perfect film"}, "film's_change": {"furthest_move": "Zn by 1.26 Å", "move_over_0.5_Å": "3 Zn and 1 O", "bonds_broken": "1 In–O and 3 Zn–O", "bonds_made": "1 In–O and 3 Zn–O"}, "atoms_within_3.5_Å_xyz": "Zn 0.60 1.04 1.15; In -1.60 -0.46 0.54; O 1.75 1.63 -0.39; Zn 0.26 1.87 -1.65; O -1.08 -2.24 -0.71; Zn 0.36 -2.77 0.49; O -0.50 0.43 -2.77; O 1.98 0.12 2.27; Zn -0.76 -1.56 -2.52; O -1.05 2.92 -0.71; O -2.97 0.56 -1.03; O -0.23 -2.22 2.42; O -0.20 2.54 2.20; O 2.24 -2.53 0.15; Zn 3.02 -1.03 1.17; Zn 2.20 -2.07 -1.74", "formation_energy_eV": {"r²SCAN": 2.58, "HSE06": 2.33, "DD-PBE0": 2.34, "HISS": 2.65, "HSE06, relaxed": 2.32}, "notes": ["Here or in a minimum beside it the film itself has relaxed for good, for which 0.08 eV, from the search, was added to every method's energy."]}], "level_(+2/0)_from_the_conduction_edge_eV": {"r²SCAN": 0.4, "HSE06": 0.17, "DD-PBE0": -0.14, "HISS": -0.08, "HSE06, relaxed": 0.15}, "methods_agree_on_its_sign": false, "notes": ["The defect was undone at 76 minima of charge +2, and gains of up to 0.37 eV were added back at 80 of all 500.", "In the search's r²SCAN a refused minimum lay 0.14 eV (13% of the long-range barrier) under the lowest site, in a film that had relaxed for good, with the gain that was then known added back. It wasn't kept, as after further tests for a gain it lay 0.14 eV under, and then rose by 0.10 in a cell four times as large.", "In the search's r²SCAN a refused minimum lay 0.12 eV (12% of the long-range barrier) under the lowest site, in a film that had relaxed for good, with the gain that was then known added back. It wasn't kept, as its own or a neighbouring minimum's test found a still lower film, though it may not have taken all that gain.", "After those tests another refused minimum of that sort lay 0.26 eV (24% of the long-range barrier) under the lowest that is kept, in the search's r²SCAN. It didn't have the full tests, which most such minima fail."], "run_times": ["rough r²SCAN relaxations of a search, in our DFT code, 100 runs (149 to 150 atoms): 7 to 52 s each on one H200.", "rough r²SCAN relaxations of a search, in our DFT code, 2 runs (149 atoms): 24 to 32 s each on one H100.", "relaxations with a learned potential, and not DFT, 2 runs (149 atoms): 53 to 61 s each on one shared H100.", "anneals by molecular dynamics, and relaxations with a learned potential, and not DFT, 2 runs (149 atoms): 309 to 339 s each on one shared H100.", "r²SCAN single points at the search's sites, with the search for lower states, in our DFT code, 6 runs (149 atoms): 29 to 67 s each on one H200.", "r²SCAN single points at the search's sites, with the search for lower states, in our DFT code (149 atoms): 13 s on one H100.", "r²SCAN relaxation and single point, in our DFT code, 11 runs (149 to 150 atoms): 10 to 18 s each on one H200.", "single points in HSE06, DD-PBE0, HISS, with the search for lower states, in our DFT code, 19 runs (149 to 150 atoms): 32 to 36 s each on one H200.", "HSE06 relaxation and single point, in our DFT code, 11 runs (149 to 150 atoms): 16 to 19 s each on one H200.", "single points in HSE06, DD-PBE0, HISS, with the search for lower states, in our DFT code, 2 runs (149 atoms): 38 to 46 s each on one H100.", "single points in r²SCAN, HSE06, DD-PBE0, HISS, with the search for lower states, in our DFT code (150 atoms): 91 s on one H200.", "single points in HSE06, with the search for lower states, in our DFT code (150 atoms): 30 s on one H200.", "the whole cell's rough r²SCAN force constants, by finite differences, in our DFT code, 16 runs (149 atoms): 89 to 120 s each on one H200.", "r²SCAN saddle search and single point, in our DFT code, 9 runs (149 atoms): 11 to 17 s each on one H200.", "HSE06 saddle search and single point, in our DFT code, 9 runs (149 atoms): 20 to 24 s each on one H200.", "the molecule O₂ in each method, in our DFT code (2 atoms): 44 s on one H200.", "r²SCAN saddle search and single point, in our DFT code (149 atoms): 182 s on 8 vCPUs (AMD EPYC).", "HSE06 saddle search and single point, in our DFT code (149 atoms): 26 s on one H100.", "the whole cell's rough r²SCAN force constants, by finite differences, in our DFT code (149 atoms): 106 s on one H100."]}